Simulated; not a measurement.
{"formula": "CaLa2Pd4Al3", "space_group": "P-4m2", "property": "Bader charges", "method": {"name": "r²SCAN, with Bader's analysis of the density", "program": "our DFT code", "known_error": "In our tests on over 100 crystals, our DFT code's and VASP's mean charges of an element differed by 0.01 e in the median, and by about 0.3 e at most, in perchlorates, where our DFT code's match a calculation with all the electrons."}, "notes": ["Sites are numbered by element in the order of the structure's list, and are given only where an element's atoms differ by 0.05 e or more.", "A Bader charge is not an oxidation state: in a salt it's usually smaller, and in an alloy it also counts how the atoms share the space.", "Our own script averages the atoms' charges, and gives any maximum of the density on a bond between two like atoms of a non-metal or metalloid to those atoms.", "Electrons between the atoms, as in an electride, count as an atom's unless the density has a maximum there."], "values": {"mean_charges_e": {"Ca": 1.25, "La": 1.54, "Pd": -1.88, "Al": 1.07}, "charges_of_unlike_sites_e": {"Pd1": -1.75, "Pd2": -1.8, "Pd3": -1.99, "Al1": 0.34, "Al2": 1.44}, "mean_basin_volumes_Å3": {"Ca": 13.2, "La": 23.4, "Pd": 28.5, "Al": 12.8}}, "structure": {"cell": {"a": 4.445, "c": 10.766}, "sites": [["Ca", "1a", 0, 0, 0], ["La", "2g", 0, 0.5, 0.2709], ["Pd", "1c", 0.5, 0.5, 0.5], ["Pd", "1d", 0, 0, 0.5], ["Pd", "2g", 0, 0.5, 0.8462], ["Al", "1b", 0.5, 0.5, 0], ["Al", "2g", 0, 0.5, 0.6117]], "relaxed_in": "r²SCAN", "starting_structure": "a calculated one from the Alexandria database"}, "ground_state": {"method": "r²SCAN", "program": "our DFT code", "energy_above_hull_meV_per_atom": 77, "magnetic_order": "none"}, "run_times": {"this_property": ["Our DFT code, r²SCAN single point with Bader charges (10 atoms, 384 k-points): 79 s on 4 vCPUs (Intel Xeon)."]}}